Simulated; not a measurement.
{"formula": "Ca2TiGeO6", "space_group": "P4/mmm", "property": "refractive index and optical absorption", "method": {"name": "r²SCAN by independent particles, moved to HSE06's gap, without excitons, local fields, phonons or spin–orbit coupling", "program": "dft", "known_error": "In our tests on 54 crystals with direct gaps over 1.2 eV, it missed the refractive index measured below the gap by 3% on average, while Abbe numbers were about a quarter too high, and absorption near the edge was often only half the measured."}, "notes": ["The onsets share the error of HSE06's gap. In our tests on 35 oxides of early transition metals to which it gave over 4 eV, HSE06's gap was always wider than the measured one, mostly an edge of absorption, by 1.0 eV on average.", "The remaining notes are on the crystal's structure and ground state.", "In a wide-gap oxide of Ti, V, Nb, Ta, Mo or W, the gap in r²SCAN is typically 0 to 15% below the measured edge of absorption, by our tests."], "structure": {"cell": {"a": 5.345, "c": 3.818}, "sites": [["Ca", "2e", 0, 0.5, 0.5], ["Ti", "1a", 0, 0, 0], ["Ge", "1c", 0.5, 0.5, 0], ["O", "1b", 0, 0, 0.5], ["O", "1d", 0.5, 0.5, 0.5], ["O", "4j", 0.2547, 0.2547, 0]], "relaxed_in": "r²SCAN", "starting_structure": "a calculated one from the Alexandria database"}, "values": {"refractive_index_at_long_wavelengths": 2.06, "electronic_permittivity": 4.23, "refractive_index_at_589_nm": 2.11, "birefringence_at_long_wavelengths": 0.004, "birefringence_at_589_nm": 0.004, "abbe_number": 29, "onset_of_direct_absorption_at_1_per_μm_eV": 4.75, "onset_above_band_gap_eV": 0.52, "onset_of_direct_absorption_at_10_per_μm_eV": 5.21, "direct_absorption_at_589_nm_per_μm": 0, "efficiency_of_an_ideal_solar_cell_0.5_μm_thick_by_direct_absorption_percent": 0.0}, "ground_state": {"method": "r²SCAN", "program": "dft", "energy_above_hull_meV_per_atom": 67, "magnetic_order": "none"}, "notes_on_the_results": {"notes": ["Every transition is moved up by 1.20 eV, which makes the least direct gap 4.35 eV, as in HSE06. The band gap in HSE06 is 4.23 eV, and without phonons nothing is absorbed between the two.", "The transition across r²SCAN's least direct gap, at Γ, is forbidden or nearly so: its Kane energy 2|p|²/m is under 0.01 eV. The first transition at that point whose mean Kane energy is 1 eV or more lies 1.20 eV higher.", "Direct absorption that is under 1 per μm, but can still matter in a thick piece, begins at the least direct gap of 4.35 eV.", "Some polarisation reaches 1 per μm at 4.70 eV, and at 5.09 eV all of them do, a spread of 0.39 eV. By axis, it is first reached at 4.70 eV across c and 5.09 eV along c.", "Up to 11 eV, the mean ε₂, smoothed by 0.1 eV, has peaks of 9.4 at 5.7 eV and 5.8 at 8.8 eV."]}, "run_times": {"this_property": ["HSE06 single point with band energies (10 atoms, 54 k-points, bands at 4 k-points): 9 s on 16 vCPUs (Intel Xeon).", "r²SCAN single point with independent-particle optics (10 atoms, 144 k-points, 36-point k-mesh for the optics, 83 bands, k·p interpolation between the k-points): 59 s on 4 vCPUs (Intel Xeon).", "r²SCAN single point with independent-particle optics (10 atoms, 144 k-points, 1 k-point for the optics, 31 empty bands): 19 s on 4 vCPUs (Intel Xeon).", "Together these used 7.6 vCPU-minutes."]}}